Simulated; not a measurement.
{"formula": "Sc2O3", "space_group": "Ia-3", "property": "relaxed structure and ground state", "method": {"name": "RPBE", "program": "dft", "in_general": "The crystal is relaxed with density functional theory in a plane-wave PAW code, using RPBE, a GGA functional, with spin. DFT starts from a learned potential's guess (PET-MAD or PET-OMat) where that lies near the starting structure, and from the starting structure too where the guess goes far. A few collinear magnetic orders are tried wherever a moment survives, and the relaxation keeps the starting symmetry unless such an order lowers it. All this is at 0 K, for perfectly ordered crystals, without zero-point energy, spin–orbit coupling, a Hubbard U or long-range dispersion forces."}, "structure": {"cell": {"a": 9.979}, "sites": [["Sc", "8a", 0, 0, 0], ["Sc", "24d", 0.2863, 0, 0.25], ["O", "48e", 0.0955, 0.1413, 0.6314]], "relaxed_in": "RPBE", "starting_structure": "a measured one from the Crystallography Open Database", "before_relaxation": {"space_group": "Ia-3", "cell": {"a": 9.835}, "sites": [["Sc", "8a", 0, 0, 0], ["Sc", "24d", 0.2849, 0, 0.25], ["O", "48e", 0.0954, 0.1412, 0.6313]]}}, "values": {"volume_Å3_per_atom": 12.42, "density_g_per_cm3": 3.69, "formation_energy_eV_per_atom": -3.364, "band_gap_eV": 3.88, "least_direct_gap_eV": 3.88, "magnetic_order": "none"}, "measured": ["Measured at an unlisted temperature: a = 9.835 Å (Crystal Growth & Design, 2010; COD 4501808). The relaxed volume is 4.5% larger. In the measured cell, the relaxed fractional coordinates put every atom within 0.02 Å of its measured place."], "notes_on_the_results": {"notes": ["Relaxed Sc₂O₃: space group Ia-3, 40 atoms in the primitive cell, 12.42 Å³ per atom, 3.69 g/cm³", "Neighbours: Sc1 has 6 O at 2.15 Å [ScO₆ octahedron, angles 81 to 99°]. Sc2 has 6 O (2 at 2.12, 2 at 2.15 and 2 at 2.19 Å). O has 4 Sc (1 at 2.12, 2 at 2.15 and 1 at 2.19 Å). The shortest Sc–Sc distance is 3.28 Å.", "Formation energy: −3.364 eV per atom, from hcp Sc (space group P6_3/mmc, ferromagnetic in RPBE, unlike the real metal) and O₂ molecules.", "Magnetism: no moments survive from a start with parallel spins.", "Band gap (RPBE): 3.88 eV, direct, at Γ."]}, "run_times": {"this_calculation": ["The learned potential PET-MAD, first guess at the structure, which DFT may not use (40 atoms): 12 s on 4 vCPUs (AMD EPYC).", "RPBE single point, 2 runs (40 atoms): 11 s (5×5×5 k-mesh) and 15 s (3×3×3 k-mesh, spin-polarised) on 4 vCPUs (AMD EPYC).", "RPBE relaxation (40 atoms, 3×3×3 k-mesh, 6 steps): 36 s on 4 vCPUs (AMD EPYC).", "RPBE single point with band energies (40 atoms, 3×3×3 k-mesh, bands at 25 k-points): 19 s on 16 vCPUs (Intel Xeon).", "RPBE single point with band energies (40 atoms, 3×3×3 k-mesh, bands at 2 k-points): 7 s on 4 vCPUs (AMD EPYC).", "Together these used 10 vCPU-minutes."]}}